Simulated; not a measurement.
{"formula": "Ba4PtRe2O12", "space_group": "C2/m", "property": "refractive index and optical absorption", "method": {"name": "r²SCAN by independent particles, moved to HSE06's gap, without excitons, local fields, phonons or spin–orbit coupling", "program": "dft", "known_error": "In our tests on 54 crystals with direct gaps over 1.2 eV, it missed the refractive index measured below the gap by 3% on average, while Abbe numbers were about a quarter too high, and absorption near the edge was often only half the measured."}, "notes": ["If p, d or f levels of Pt and Re form a band edge, spin–orbit coupling mixes them, which can brighten a weak or forbidden transition, though not one that parity forbids, and can shrink the spread between polarisations.", "The onsets share the error of HSE06's gap. We have no test on such crystals, and in our tests on nine compounds of Pd, Pt or Ir without moments, none an oxide, fluoride or chloride, HSE06 missed the measured gap by 0.3 eV on average, either way.", "Coordinates of k are in the reciprocal axes of the conventional cell.", "The remaining notes are on the crystal's structure and ground state.", "With spin–orbit coupling a gap in r²SCAN is usually too narrow, so it needn't be nearer the real one than the gap without."], "caution": "Some of these results are doubtful; see the notes after them.", "structure": {"cell": {"a": 10.494, "b": 5.56, "c": 9.811, "beta": 102.49}, "sites": [["Ba", "4i", 0.1431, 0, 0.3984], ["Ba", "4i", 0.2542, 0, 0.8524], ["Pt", "2a", 0, 0, 0], ["Re", "4i", 0.4568, 0, 0.2648], ["O", "4i", 0.31, 0, 0.1254], ["O", "4i", 0.3723, 0, 0.6313], ["O", "8j", 0.0278, 0.2457, 0.1558], ["O", "8j", 0.1021, 0.2636, 0.6369]], "relaxed_in": "r²SCAN", "starting_structure": "a guess, made by putting other elements into another crystal's structure, and relaxing or resizing it with learned potentials"}, "values": {"refractive_index_at_long_wavelengths": 2.42, "electronic_permittivity": 5.84, "refractive_index_at_589_nm": 2.81, "refractive_index_at_589_nm_by_polarisation": {"at 23° from a": 2.43, "at 10° from c": 2.96, "along b": 3.0}, "birefringence_at_long_wavelengths": 0.183, "birefringence_at_589_nm": 0.575, "abbe_number": null, "onset_of_direct_absorption_at_1_per_μm_eV": 2.17, "onset_above_band_gap_eV": 0.35, "onset_of_direct_absorption_at_10_per_μm_eV": 2.44, "direct_absorption_at_589_nm_per_μm": 0, "efficiency_of_an_ideal_solar_cell_0.5_μm_thick_by_direct_absorption_percent": 15.7}, "ground_state": {"method": "r²SCAN", "program": "dft", "energy_above_hull_meV_per_atom": 0, "magnetic_order": "none"}, "notes_on_the_results": {"notes": ["Every transition is moved up by 0.90 eV, which makes the least direct gap 2.11 eV, as in HSE06. The band gap in HSE06 is 1.82 eV, and without phonons nothing is absorbed between the two.", "The transition across r²SCAN's least direct gap, at the zone-boundary point k = (1, 0, 0), is weak: its Kane energy 2|p|²/m is 0.08 eV, as a mean over polarisations. The first transition at that point whose mean Kane energy is 1 eV or more lies 2.79 eV higher.", "Some polarisation reaches 1 per μm at 2.14 eV, and at 2.66 eV all of them do, a spread of 0.53 eV. The first polarisation lies at 8° from c and the last at 28° from a, 83° apart.", "Up to 9 eV, the mean ε₂, smoothed by 0.1 eV, has peaks of 5.4 at 2.8 eV, 7.8 at 5.2 eV and 3.7 at 8.1 eV.", "The mean index rises by 0.3581 from 656 to 486 nm, for an Abbe number of 5.1, which doesn't count, since the crystal absorbs at or near those wavelengths.", "Sunlight (AM1.5G) offers 19.0 mA/cm² above the band gap of 1.82 eV, of which a film 500 nm thick on a mirror, with no reflection at its front, absorbs 11.3 by direct transitions. With only the radiative loss of a perfect absorber with that gap, a film's efficiency would be 15.7%.", "Spin–orbit coupling, which is left out, narrows the least direct gap by 0.21 eV, and may move the onsets by as much. The absorption at 589 nm could then be much stronger.", "The remaining notes are on the crystal's structure and ground state.", "In our tests on compounds of Rh, Ir, Pd, Pt or Au with oxygen or a halogen, so narrow a gap in r²SCAN was typically 45 to 65% narrower than HSE06's, which may itself be too wide."]}, "run_times": {"this_property": ["HSE06 single point with band energies (19 atoms, 64 k-points, bands at 5 k-points): 63 s on 16 vCPUs (Intel Xeon).", "r²SCAN single point with independent-particle optics (19 atoms, 64 k-points, 175 bands, k·p interpolation between the k-points): 3.5 min on 4 vCPUs (Intel Xeon).", "r²SCAN single point with independent-particle optics (19 atoms, 64 k-points, 1 k-point for the optics, 60 empty bands): 49 s on 4 vCPUs (Intel Xeon).", "Together these used 34 vCPU-minutes."]}}